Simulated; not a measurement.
{"formula": "CuCoSnS4", "space_group": "Imma", "property": "lattice thermal conductivity", "of": {"temperature_K": 300}, "method": {"name": "the phonons' Boltzmann equation with three-phonon, four-phonon and isotope scattering, and wave-like tunnelling between branches, on forces from r²SCAN", "program": "The DFT code, phono3py 4.13 and FourPhonon 1.3, with our own scripts for the force constants", "known_error": "In our test of r²SCAN near 300 K on 44 crystals that are bonded in three dimensions, it lay typically 13% above single crystals' measured values and 50% above polycrystals', and one in ten was off by a factor of 2."}, "notes": ["The crystal is taken as perfectly ordered, and any mixing of its elements on one kind of site, as in a solid solution, would usually lower the conductivity, and greatly if their masses differ widely.", "The conductivity is a mean over directions, for the perfect lattice as it is at 0 K, whether or not that survives to this temperature.", "The force constants were fitted to the forces in 100 randomly displaced supercells, with Born charges found by perturbation theory with r²SCAN.", "The strongest bonds set the cubic forces' share, which says little of a loosely held atom.", "The carriers' medians are weighted by the heat that each mode carries, and that of the free path needn't be the product of the other two. These medians follow whichever modes still carry the heat, so more scattering can raise them.", "Branches are counted from the lowest at each wavevector.", "The phonons' mesh has 630 wavevectors, and a listed mode's share of the heat is that of all its equivalent wavevectors together. The modes nearest Γ also stand for the longer waves that the mesh misses, so their shares, and those of the lowest frequencies, depend on the mesh.", "Tunnelling between branches is in the conductivity, and is left out of the shares of the heat and of the medians.", "An element's sites are numbered in the order in which the structure lists them.", "Wavevectors q are in the reciprocal axes of the conventional cell.", "The values leave out spin–orbit coupling.", "The remaining notes are on the crystal's structure and ground state.", "r²SCAN puts Cu's and Ag's filled d levels too high, so such a compound's gap is typically 0.6 to 1.1 eV too narrow, and can close."], "values": {"conductivity_W_per_m_K": 7.5, "conductivity_by_axis_W_per_m_K": {"a": 7.8, "b": 7.4, "c": 7.2}, "isotopically_pure_conductivity_W_per_m_K": 7.6, "conductivity_in_100_nm_grains_W_per_m_K": 3.5, "conductivity_by_axis_within_one_100_nm_grain_W_per_m_K": {"a": 3.9, "b": 3.6, "c": 3.1}, "frequency_below_which_heat_is_carried_in_100_nm_grains_cm-1": {"50%": 61, "90%": 215}, "percent_of_heat_by_the_lowest_three_branches_in_100_nm_grains": 72, "lattice_thermal_diffusivity_mm2_per_s": 3.6, "isochoric_heat_capacity_MJ_per_m3_K": 2.07, "heat_carriers": {"median_free_path_nm": 130, "median_speed_km_per_s": 2.9, "median_lifetime_ps": 39, "percent_of_heat_capacity_that_carries_half_the_heat": 0.41}, "frequency_below_which_heat_is_carried_cm-1": {"50%": 46, "90%": 126}, "percent_of_heat_by_frequency_cm-1": {"0 to 40": 40, "40 to 60": 30, "60 to 80": 15, "80 to 100": 2, "100 to 120": 2, "120 to 140": 3, "140 to 160": 2, "160 to 180": 1, "180 to 200": 0, "over 200": 5}, "percent_of_heat_by_branch": {"1": 31, "2": 36, "3": 20, "4": 1, "5": 0, "6": 0, "7 to 42": 12}, "modes_that_carry_the_most_heat": [{"branch": 2, "at": "q = (0, 1/7, 0)", "equivalent_wavevectors": 2, "frequency_cm-1": 23, "speed_km_per_s": 3.4, "lifetime_ps": 190, "percent_of_heat": 3.3}, {"branch": 3, "at": "q = (1/9, 0, 0)", "equivalent_wavevectors": 2, "frequency_cm-1": 31, "speed_km_per_s": 5.7, "lifetime_ps": 90, "percent_of_heat": 3.0}, {"branch": 3, "at": "q = (1/9, 0, 1/5)", "equivalent_wavevectors": 4, "frequency_cm-1": 50, "speed_km_per_s": 5.6, "lifetime_ps": 41, "percent_of_heat": 3.0}, {"branch": 3, "at": "q = (0, 0, 1/5)", "equivalent_wavevectors": 2, "frequency_cm-1": 37, "speed_km_per_s": 5.5, "lifetime_ps": 65, "percent_of_heat": 2.9}, {"branch": 2, "at": "q = (1/9, 1/7, 1/5)", "equivalent_wavevectors": 8, "frequency_cm-1": 37, "speed_km_per_s": 3.3, "lifetime_ps": 61, "percent_of_heat": 2.7}, {"branch": 1, "at": "q = (1/9, 1/7, 0)", "equivalent_wavevectors": 4, "frequency_cm-1": 29, "speed_km_per_s": 3.3, "lifetime_ps": 100, "percent_of_heat": 2.6}, {"branch": 1, "at": "q = (0, 0, 1/5)", "equivalent_wavevectors": 2, "frequency_cm-1": 23, "speed_km_per_s": 3.2, "lifetime_ps": 170, "percent_of_heat": 2.6}, {"branch": 2, "at": "q = (1/9, 1/7, 0)", "equivalent_wavevectors": 4, "frequency_cm-1": 29, "speed_km_per_s": 3.3, "lifetime_ps": 100, "percent_of_heat": 2.5}], "heat_capacity_weighted_anharmonic_linewidth_percent_of_frequency": 1.7, "cubic_forces_at_classical_thermal_displacements_percent_of_harmonic": 16, "four_phonon_percent_of_heat_carrying_phonons_scattering": 7, "tunnelling_percent_of_conductivity": 3}, "structure": {"cell": {"a": 7.002, "b": 7.135, "c": 9.988}, "sites": [["Cu", "4e", 0, 0.25, 0.6321], ["Co", "4c", 0.25, 0.25, 0.25], ["Sn", "4a", 0, 0, 0], ["S", "8h", 0, 0.0318, 0.2519], ["S", "8i", 0.2454, 0.25, 0.4804]], "relaxed_in": "r²SCAN", "starting_structure": "a calculated one from the Alexandria database"}, "ground_state": {"method": "r²SCAN", "program": "dft", "energy_above_hull_meV_per_atom": 3, "magnetic_order": "none"}, "notes_on_the_results": {"notes": ["The conductivity would be 7% higher without four-phonon scattering, and unchanged in the relaxation-time approximation.", "Our own correction for the longest sound waves, which phono3py's mesh samples poorly, gives 17% of the conductivity.", "The grains' walls are taken to scatter every phonon. The conductivity in grains includes 0.19 W/(m K) of tunnelling, which was calculated again with the walls' scattering added to the modes' widths. The values by axis within one grain include tunnelling.", "By the fitted force constants, the lowest optical mode at Γ is 80 cm⁻¹, moving the atoms mostly along a, with 82% of its kinetic energy on Sn and 16% on S (14% on S2); and the lowest mode of the waves that double the cell, at q = (1/2, 0, 1/2), is 56 cm⁻¹, moving the atoms mostly along b, with 63% of its kinetic energy on Sn, 23% on S (18% on S2) and 11% on Cu. A mode can be low because its atoms are heavy, so these shares needn't show which atom is held most loosely.", "A separate calculation of its harmonic spectrum, by frozen waves, found no imaginary mode at its own wavevectors."]}, "run_times": {"this_property": ["Drawing of randomly displaced supercells: 2 s on 4 vCPUs (AMD EPYC).", "r²SCAN single point, 104 runs: from 8 s (56 atoms, 9 k-points) to 30 s (70 atoms, 12 k-points) on 16 vCPUs, summing to 30 min.", "r²SCAN DFPT permittivity and Born charges with their ground state (14 atoms, 5×5×5 k-mesh, further k-points of its own for the field's response): 45 s on 16 vCPUs (AMD EPYC).", "phono3py and FourPhonon, phonon Boltzmann transport with three-phonon scattering and randomly sampled four-phonon processes, after a fit of force constants to given forces (14 atoms, 630 three-phonon q-points): 4.7 min on 16 vCPUs (AMD EPYC).", "Together these used 9.3 vCPU-hours."]}}